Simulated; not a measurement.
{"formula": "GdCoB4", "space_group": "Pbam", "property": "Bader charges", "method": {"name": "r²SCAN, with Bader's analysis of the density", "program": "our DFT code", "known_error": "In our tests on over 100 crystals, our DFT code's and VASP's mean charges of an element differed by 0.01 e in the median, and by about 0.3 e at most, in perchlorates, where our DFT code's match a calculation with all the electrons."}, "notes": ["Sites are numbered by element in the order of the structure's list, and are given only where an element's atoms differ by 0.05 e or more.", "A Bader charge is not an oxidation state: in a salt it's usually smaller, and in an alloy it also counts how the atoms share the space.", "Our own script averages the atoms' charges, and gives any maximum of the density on a bond between two like atoms of a non-metal or metalloid to those atoms.", "Electrons between the atoms, as in an electride, count as an atom's unless the density has a maximum there.", "The remaining notes are on the crystal's structure and ground state.", "A real form can lie above another if it is made at high pressure or temperature. DFT can also misrank two forms, as r²SCAN puts rutile above anatase, and hcp Co above bcc.", "r²SCAN puts the magnetic metals Cr, Fe and Co too low in energy beside many of their compounds, so one that has been made can seem unstable, most of all where that element is among its competing phases.", "r²SCAN can give a metal moments that are too large, or that the real one lacks, and can choose the wrong order."], "structure": {"cell": {"a": 5.917, "b": 11.464, "c": 3.423}, "sites": [["Gd", "4g", 0.126, 0.1507, 0], ["Co", "4g", 0.1318, 0.4122, 0], ["B", "4h", 0.023, 0.6897, 0.5], ["B", "4h", 0.1123, 0.5461, 0.5], ["B", "4h", 0.1397, 0.9673, 0.5], ["B", "4h", 0.2199, 0.8165, 0.5]], "relaxed_in": "r²SCAN", "starting_structure": "a calculated one from the Materials Project"}, "values": {"mean_charges_e": {"Gd": 1.65, "Co": 0.33, "B": -0.49}, "charges_of_unlike_sites_e": {"B1": -0.5, "B2": -0.5, "B3": -0.46, "B4": -0.52}, "mean_basin_volumes_Å3": {"Gd": 13.8, "Co": 10.1, "B": 8.5}}, "ground_state": {"method": "r²SCAN", "program": "our DFT code", "energy_above_hull_meV_per_atom": 19, "magnetic_order": "antiferromagnetic"}, "notes_on_the_results": {"notes": ["The remaining notes are on the crystal's structure and ground state.", "The crystal lies 19 meV per atom above another structure of this formula, one built by analogy in space group I4/mmm."]}, "run_times": {"this_property": ["Our DFT code, r²SCAN single point with Bader charges (48 atoms, 180 k-points, spin-polarised): 2.1 min on 16 vCPUs (AMD EPYC)."]}}